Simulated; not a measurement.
{"material": "amorphous SiO₂/largely crystalline HfO₂ with an oxide layer of 50% Nd and 50% Sc", "family": "dipole layers between amorphous silica and largely crystalline hafnia", "design": {"dopant": "Sc", "codopant": "Nd", "share": 50}, "added_cations_1e14_per_cm2": {"Nd": 3.63, "Sc": 3.63}, "method": "Learned potentials made this structure. NEP89 quenched the two films, and PET-MAD relaxed them, and then, with every mass set to 25 u, melted the middle of the stack at 5000 K, held it at 3200 K for 4.5 ps, cooled it to 1400 K in 9 ps and then to 100 K, and relaxed it. r²SCAN in our DFT code at 500 eV (PAW, Γ point, dipole correction) then relaxed it for up to 12 steps, towards 0.12 eV/Å. Atoms tagged 0 stayed where the potentials put them, and those tagged 2 moved as one body. The undoped stacks' and crystalline oxides' values were calculated beforehand in our DFT code, with the same PAW files. A threshold shift is the vacuum step of a blank, which is the same stack with a layer of HfO₂, less this stack's. The learned potential is poor for open 4f shells, so it melted La in place of Nd, and only the DFT relaxation tells the two apart. There Nd is trivalent, with its 4f electrons held in the core, so their levels are left out of the gap.", "check_against_measurements": "This method missed its check: for six elements, differences between mean shifts were 0.32 V off, where 0.25 was allowed and predicting no change gives 0.44. That supports a large change's direction, and not its size. The other quantities are unchecked. No measured shift was compared for Nd. Measured with Sc alone, in other stacks: −0.05 V for a whole film of its oxide, with fixed charge taken out (Adachi et al., ECS Transactions 11(4), 157, 2007).", "limits": "There is no silicon channel, gate metal or fixed charge, and the layer was put at the interface by hand. The potentials have no explicit long-range electrostatics. PET-MAD's energies favour large dipoles more than r²SCAN's do, so it probably exaggerates differences between layers. The slab's free faces can set its gap. The melt's height is fixed by an assumed volume for each oxide, which the added thickness mostly repeats.", "note": "This is one small glass. Its step scatters from glass to glass by 0.6 to 1.2 V, depending on the layer, so only the mean of many is a prediction. A state's shares are as our DFT code divides it among the atoms, and another division would give other shares.", "caution": "Some of these results are doubtful; see the notes after them.", "zero_of_the_shifts": "The blank only adds HfO₂ to HfO₂, which should shift nothing, yet its vacuum step lies 0.26 ± 0.05 V from that of the stack with no layer, for an unknown cause. So the zero of these shifts is unsure by about that much, and those from the blank were mostly more negative than the measured ones.", "threshold_shift_of_all_cells_V": {"mean": -0.433, "standard_error": 0.063, "cells": 128, "mean_from_the_stack_with_no_layer": -0.168}, "r2SCAN": {"vacuum_step_hafnia_less_silica_eV": -1.769, "slab_gap_eV": 4.07, "highest_filled_state_shares": {"Si": 0.02, "O": 0.94, "Hf": 0.03, "Nd": 0.01, "Sc": 0.0}, "lowest_empty_state_shares": {"Si": 0.0, "O": 0.4, "Hf": 0.6, "Nd": 0.0, "Sc": 0.0}, "threshold_shift_V": -0.097, "largest_force_left_eV_per_angstrom": 0.105, "dopants": {"Nd": {"effective_coordination_number": 5.59, "oxygen_bond_angstrom": 2.411, "share_of_its_oxygens_on_Si": 0.6, "share_of_its_oxygens_on_Hf": 0.45}, "Sc": {"effective_coordination_number": 4.8, "oxygen_bond_angstrom": 2.059, "share_of_its_oxygens_on_Si": 0.44, "share_of_its_oxygens_on_Hf": 0.56}}, "Si_O_Si_bridges": 40, "oxygens_on_one_Si": 16, "O_O_bonds": 0}, "structure_from_the_learned_potentials": {"cell_angstrom": [10.5, 10.5, 29.0], "elements": "Si O O O O Si O Si O O O O O O O O Si O O O O Si Si O Si Si Si Si O O O O O O O O O Si O O O Si Si O O O Si O Si Si Si Si O O Si O O O O O O O Si Si O O Si Si O Si O O O O O O O Hf O O O O O O Hf Hf Hf Hf Hf Hf Hf O O Hf Hf Hf Hf Hf Hf Hf Hf Hf Hf O O O O O Hf O O O Hf O O Hf O O O O O O O O O O O O O Hf O O Hf O O O O O Hf O O O O O Nd Sc O O O O O O Nd Nd O O O Sc Sc Nd Sc O O O", "tags": "00000110011001011111111110001000100000011011111001110100100101001111111022111212111212111222212111111221221221112122111222122212221122221112211211111111111111111111", "positions_angstrom": [[9.438, 1.567, 7.448], [3.667, 6.087, 7.608], [10.252, 8.343, 5.828], [7.912, 2.169, 7.601], [0.241, 3.894, 8.729], [9.383, 9.427, 11.935], [2.694, 2.787, 12.792], [0.986, 3.529, 7.356], [6.335, 0.138, 7.363], [6.212, 6.025, 12.166], [3.94, 0.956, 10.223], [3.45, 8.221, 9.131], [4.907, 9.695, 5.471], [1.305, 1.992, 10.816], [9.073, 8.654, 8.327], [4.706, 3.815, 13.833], [1.723, 6.109, 12.114], [5.847, 1.059, 11.875], [1.041, 5.69, 10.681], [1.726, 0.382, 12.895], [0.519, 0.952, 17.641], [6.07, 7.005, 10.909], [7.271, 0.916, 12.717], [2.205, 7.668, 12.295], [10.274, 4.996, 9.882], [6.342, 1.71, 7.718], [2.511, 9.424, 8.541], [1.383, 8.343, 6.031], [0.95, 5.668, 13.437], [2.467, 2.821, 7.478], [5.47, 8.047, 7.411], [5.261, 2.635, 6.902], [8.132, 2.228, 12.284], [9.355, 0.16, 6.668], [1.267, 4.969, 6.682], [10.402, 2.577, 6.592], [9.43, 6.233, 9.068], [3.481, 10.419, 5.883], [10.253, 1.352, 8.842], [1.689, 10.126, 9.729], [5.19, 6.425, 9.644], [2.72, 5.62, 6.361], [3.862, 3.816, 12.409], [9.446, 4.192, 11.054], [6.128, 2.009, 9.302], [5.258, 8.244, 11.624], [1.389, 1.91, 12.441], [7.583, 8.795, 6.082], [6.082, 9.27, 6.547], [5.178, 1.88, 10.583], [4.141, 2.833, 15.109], [8.855, 7.651, 9.58], [2.229, 6.995, 5.597], [10.064, 0.182, 11.167], [9.071, 9.065, 6.739], [2.196, 9.582, 5.312], [0.101, 2.678, 13.055], [1.453, 8.596, 7.637], [3.56, 4.339, 5.695], [7.334, 7.565, 10.064], [3.37, 10.364, 7.523], [9.612, 8.195, 10.894], [4.518, 7.212, 8.42], [3.714, 2.834, 6.381], [7.041, 0.797, 14.299], [8.781, 4.392, 13.742], [0.271, 10.14, 16.652], [9.208, 3.441, 12.521], [3.243, 5.314, 12.179], [0.557, 0.776, 10.079], [4.745, 3.348, 11.155], [3.457, 1.497, 5.452], [0.292, 9.81, 21.661], [3.796, 2.037, 21.869], [4.019, 6.46, 18.193], [1.544, 9.842, 15.712], [5.527, 8.743, 19.588], [7.295, 0.564, 23.25], [5.575, 5.974, 20.18], [7.291, 9.81, 21.663], [5.507, 3.419, 20.002], [5.299, 6.364, 15.856], [2.011, 3.425, 20.086], [5.543, 6.971, 23.681], [7.189, 4.993, 19.641], [3.794, 0.563, 23.248], [8.988, 2.462, 18.094], [7.346, 10.093, 19.44], [2.082, 7.349, 18.187], [2.043, 8.402, 22.146], [9.044, 3.155, 22.165], [9.042, 4.529, 23.634], [2.045, 1.714, 23.685], [8.942, 7.24, 17.997], [5.544, 8.401, 22.145], [0.262, 10.059, 19.601], [2.098, 2.313, 18.421], [5.514, 2.338, 18.259], [5.585, 7.797, 17.613], [3.907, 5.035, 19.746], [3.804, 10.103, 19.437], [7.293, 5.821, 23.26], [3.793, 5.821, 23.259], [8.968, 5.991, 19.657], [9.043, 6.97, 23.68], [5.542, 9.775, 23.612], [7.561, 8.887, 17.793], [2.041, 4.529, 23.634], [5.544, 3.153, 22.166], [0.449, 3.537, 18.054], [7.028, 6.384, 18.025], [3.77, 1.126, 17.855], [0.293, 5.82, 23.258], [3.71, 3.744, 18.171], [3.791, 4.561, 21.68], [0.294, 0.564, 23.249], [9.092, 0.748, 19.43], [5.578, 0.748, 19.624], [2.021, 8.699, 19.924], [0.292, 4.562, 21.679], [5.543, 4.529, 23.634], [7.294, 4.563, 21.679], [2.084, 5.984, 19.759], [0.294, 2.039, 21.87], [9.046, 9.774, 23.613], [2.042, 6.97, 23.679], [3.524, 8.936, 17.738], [3.794, 7.284, 21.864], [0.292, 7.284, 21.862], [9.044, 8.4, 22.146], [0.31, 6.345, 18.112], [9.089, 3.464, 19.937], [2.045, 3.153, 22.165], [9.044, 1.713, 23.687], [7.293, 7.284, 21.863], [7.295, 2.039, 21.871], [2.02, 0.75, 19.73], [7.215, 3.639, 18.092], [0.282, 4.891, 19.592], [5.546, 1.713, 23.688], [2.045, 9.776, 23.614], [9.078, 3.206, 16.269], [9.08, 8.736, 19.97], [3.789, 9.809, 21.661], [4.612, 6.938, 13.593], [3.745, 10.054, 15.823], [5.622, 9.257, 16.166], [5.311, 3.206, 16.227], [3.567, 9.001, 14.127], [2.775, 3.592, 15.637], [0.281, 8.905, 17.813], [9.342, 10.204, 15.985], [0.347, 4.828, 15.444], [3.728, 9.866, 11.729], [7.211, 1.108, 17.676], [10.077, 9.005, 13.302], [4.026, 1.267, 14.896], [3.784, 5.189, 16.561], [1.433, 9.064, 13.789], [7.368, 4.634, 15.622], [7.37, 10.383, 16.004], [7.878, 9.987, 12.178], [2.223, 6.375, 16.323], [8.992, 6.285, 16.229]]}, "structure_after_r2SCAN": {"cell_angstrom": [10.5, 10.5, 29.0], "elements": "Si O O O O Si O Si O O O O O O O O Si O O O O Si Si O Si Si Si Si O O O O O O O O O Si O O O Si Si O O O Si O Si Si Si Si O O Si O O O O O O O Si Si O O Si Si O Si O O O O O O O Hf O O O O O O Hf Hf Hf Hf Hf Hf Hf O O Hf Hf Hf Hf Hf Hf Hf Hf Hf Hf O O O O O Hf O O O Hf O O Hf O O O O O O O O O O O O O Hf O O Hf O O O O O Hf O O O O O Nd Sc O O O O O O Nd Nd O O O Sc Sc Nd Sc O O O", "tags": "00000110011001011111111110001000100000011011111001110100100101001111111022111212111212111222212111111221221221112122111222122212221122221112211211111111111111111111", "positions_angstrom": [[9.438, 1.567, 7.448], [3.667, 6.087, 7.608], [10.252, 8.343, 5.828], [7.912, 2.169, 7.601], [0.241, 3.894, 8.729], [9.433, 9.431, 11.916], [2.671, 2.982, 12.685], [0.986, 3.529, 7.356], [6.335, 0.138, 7.363], [6.276, 6.029, 12.111], [3.9, 1.085, 10.239], [3.45, 8.221, 9.131], [4.907, 9.695, 5.471], [1.298, 2.066, 10.735], [9.073, 8.654, 8.327], [4.579, 4.051, 13.829], [1.798, 6.246, 11.947], [5.897, 1.054, 11.799], [1.114, 5.765, 10.544], [1.855, 0.461, 12.753], [0.688, 1.102, 17.332], [6.111, 7.005, 10.855], [7.336, 0.972, 12.606], [2.237, 7.818, 12.073], [10.318, 5.032, 9.836], [6.342, 1.71, 7.718], [2.511, 9.424, 8.541], [1.383, 8.343, 6.031], [1.07, 5.792, 13.281], [2.467, 2.821, 7.478], [5.47, 8.047, 7.411], [5.261, 2.635, 6.902], [8.196, 2.267, 12.127], [9.355, 0.16, 6.668], [1.267, 4.969, 6.682], [10.402, 2.577, 6.592], [9.43, 6.233, 9.068], [3.481, 10.419, 5.883], [10.253, 1.352, 8.842], [1.729, 10.151, 9.733], [5.207, 6.413, 9.62], [2.72, 5.62, 6.361], [3.874, 3.97, 12.324], [9.527, 4.243, 11.02], [6.127, 2.025, 9.29], [5.321, 8.256, 11.557], [1.456, 1.984, 12.345], [7.583, 8.795, 6.082], [6.082, 9.27, 6.547], [5.187, 1.932, 10.579], [4.268, 2.8, 14.963], [8.872, 7.653, 9.568], [2.229, 6.995, 5.597], [10.122, 0.183, 11.16], [9.071, 9.065, 6.739], [2.196, 9.582, 5.312], [0.148, 2.692, 13.01], [1.453, 8.596, 7.637], [3.56, 4.339, 5.695], [7.342, 7.588, 10.0], [3.37, 10.364, 7.523], [9.619, 8.189, 10.887], [4.518, 7.212, 8.42], [3.714, 2.834, 6.381], [7.146, 0.959, 14.191], [8.861, 4.454, 13.624], [0.478, 10.266, 16.376], [9.271, 3.46, 12.438], [3.334, 5.481, 12.011], [0.586, 0.798, 10.063], [4.849, 3.414, 11.186], [3.457, 1.497, 5.452], [0.564, 9.797, 21.325], [4.068, 2.023, 21.533], [4.292, 6.483, 17.873], [1.783, 9.987, 15.485], [5.79, 8.762, 19.257], [7.567, 0.551, 22.913], [5.871, 6.016, 19.887], [7.562, 9.796, 21.326], [5.816, 3.444, 19.707], [5.555, 6.37, 15.585], [2.249, 3.418, 19.721], [5.814, 6.957, 23.344], [7.464, 5.004, 19.319], [4.066, 0.549, 22.912], [9.273, 2.464, 17.769], [7.603, 10.108, 19.134], [2.369, 7.376, 17.9], [2.315, 8.388, 21.809], [9.315, 3.141, 21.829], [9.313, 4.515, 23.298], [2.316, 1.701, 23.349], [9.201, 7.288, 17.747], [5.815, 8.387, 21.809], [0.535, 10.122, 19.292], [2.381, 2.426, 17.965], [5.796, 2.354, 17.973], [5.846, 7.824, 17.299], [4.21, 5.092, 19.449], [4.052, 10.145, 19.102], [7.564, 5.807, 22.923], [4.064, 5.808, 22.923], [9.232, 5.996, 19.363], [9.314, 6.956, 23.344], [5.813, 9.762, 23.276], [7.81, 8.912, 17.473], [2.313, 4.515, 23.298], [5.816, 3.139, 21.83], [0.731, 3.678, 17.672], [7.288, 6.4, 17.715], [4.073, 1.148, 17.485], [0.564, 5.807, 22.922], [4.056, 3.789, 17.92], [4.063, 4.547, 21.344], [0.566, 0.551, 22.912], [9.346, 0.753, 19.165], [5.822, 0.768, 19.339], [2.289, 8.715, 19.607], [0.564, 4.549, 21.342], [5.814, 4.516, 23.297], [7.565, 4.549, 21.343], [2.375, 6.004, 19.454], [0.565, 2.026, 21.533], [9.318, 9.76, 23.277], [2.314, 6.957, 23.342], [3.776, 8.958, 17.42], [4.065, 7.271, 21.527], [0.564, 7.27, 21.525], [9.315, 8.386, 21.809], [0.579, 6.468, 17.872], [9.378, 3.469, 19.598], [2.317, 3.14, 21.829], [9.316, 1.699, 23.351], [7.564, 7.27, 21.526], [7.567, 2.025, 21.534], [2.287, 0.777, 19.292], [7.464, 3.669, 17.758], [0.566, 4.927, 19.268], [5.818, 1.7, 23.351], [2.316, 9.762, 23.277], [9.314, 3.23, 15.987], [9.333, 8.726, 19.643], [4.06, 9.796, 21.324], [4.693, 6.984, 13.468], [3.98, 10.122, 15.558], [5.849, 9.264, 15.847], [5.531, 3.194, 15.953], [3.69, 9.039, 13.907], [2.893, 3.332, 15.729], [0.5, 9.023, 17.509], [9.564, 10.34, 15.693], [0.471, 4.83, 15.227], [3.769, 9.847, 11.579], [7.48, 1.121, 17.426], [10.156, 9.007, 13.268], [4.231, 1.292, 14.51], [4.03, 5.173, 16.282], [1.54, 9.137, 13.624], [7.563, 4.722, 15.48], [7.594, 10.399, 15.756], [7.935, 10.006, 12.164], [2.471, 6.317, 16.034], [9.273, 6.271, 16.0]]}, "notes_on_the_results": {"known_limit": "Where our DFT code holds a lanthanide's 4f shell in the core, it uses pslibrary's PAW files with an added f projector. That projector was set by agreement with VASP, so a repeat in VASP isn't wholly independent. "}, "run_times": ["melt and quench of 2 cells with the learned potential PET-MAD, 64 runs (164 atoms): 2,202 to 6,378 s each on 4 vCPUs (AMD EPYC, Intel Xeon).", "r²SCAN relaxation in our DFT code, 128 runs (164 atoms): 132 to 704 s each on 16 vCPUs (AMD EPYC, Intel Xeon).", "HSE06 single point in our DFT code, 4 runs (164 atoms): 435 to 778 s each on 16 vCPUs (AMD EPYC)."]}